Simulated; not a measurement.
{"formula": "Ni3Pt", "space_group": "Pm-3m", "property": "surface energy and work function", "of": {"face": "(1 1 0)", "termination": "half a plane of Ni, with NiPt at 1.28 Å beneath it as cut"}, "method": {"name": "r²SCAN on a slab", "program": "dft", "known_error": "In our r²SCAN tests on four faces of Fe and Ni, work functions were 0.25 to 1.0 eV too low, and Fe's mean surface energy matched measurement; other magnets' are untested."}, "notes": ["The slab was started in the crystal's magnetic order, and no other was tried at the face.", "The surface stress is rough: in our test on one face of a metal, it went from 0.8 to 1.9 N/m with the mesh and the thickness.", "The moments are sizes, for each element's outermost atoms, however deep those lie. Each is within a sphere whose radius is about 0.4 of its atom's shortest bond, so a change in that bond at the face changes the value by that alone.", "The cut leaves half of one plane on each side, and a face that ends in a whole plane can have very different values.", "The cut breaks 32.3 Ni–Ni (2.56 Å) and 32.3 Ni–Pt (2.56 Å) bonds per nm², for the two new faces together.", "The slab is bare and stoichiometric. A learned potential (PET-OMat) chose its cut and starting positions, from which r²SCAN relaxed it. A reconstruction may have been missed, and no other thickness was tried.", "The values leave out spin–orbit coupling.", "The remaining notes are on the crystal's structure and ground state.", "r²SCAN can give a metal moments that are too large, or that the real one lacks, and can choose the wrong order."], "structure": {"cell": {"a": 3.623}, "sites": [["Ni", "3c", 0, 0.5, 0.5], ["Pt", "1a", 0, 0, 0]], "relaxed_in": "r²SCAN", "starting_structure": "a calculated one from the Materials Project", "slab": {"atoms": 32, "thickness_A": 10.2, "surface_cell": {"a": 5.12, "b": 7.25, "gamma": 90.0}}}, "values": {"surface_energy_J_per_m2": 2.26, "work_function_eV": 4.58, "tensile_surface_stress_averaged_over_directions_N_per_m": 2.0, "outer_atoms_move_out_from_slab_middle_A": {"Ni": -0.23}, "moment_within_spheres_of_topmost_atoms_μB": {"Ni": 0.94, "Pt": 0.35}, "their_moment_within_spheres_in_the_crystal_μB": {"Ni": 0.9, "Pt": 0.36}}, "ground_state": {"method": "r²SCAN", "program": "dft", "energy_above_hull_meV_per_atom": 0, "magnetic_order": "ferromagnetic"}, "notes_on_the_results": {"notes": ["Another cut of this face gives 2.25 J/m², as the mean of its two sides."]}, "run_times": {"this_property": ["The learned potential PET-OMat, first guess at the structure, which DFT may not use (4 atoms): 12 s on 4 vCPUs (AMD EPYC).", "The learned potential PET-OMat, screening and relaxations of candidate slabs, 3 runs (at most 96 atoms): from 25 s (1 face) to 78 s (8 faces) on 16 vCPUs, summing to 2.1 min.", "r²SCAN relaxation in a fixed cell, 3 runs (spin-polarised, cell with vacuum, 4 steps): from 2.0 min (20 atoms, 64 k-points) to 22 min (16 atoms, 80 k-points) on 16 vCPUs, summing to 28 min.", "r²SCAN relaxation in a fixed cell (32 atoms, 40 k-points, spin-polarised, cell with vacuum, 5 steps): 66 min on 32 vCPUs (AMD EPYC).", "r²SCAN single point, 4 runs (spin-polarised): from 2.2 min (20 atoms, 121 k-points, cell with vacuum) to 10 min (32 atoms, 88 k-points, cell with vacuum) on 16 vCPUs, summing to 25 min.", "r²SCAN single point, 3 runs (4 atoms, spin-polarised): from 75 s (4,050 k-points) to 4.8 min (4,290 k-points) on 4 vCPUs, summing to 9.4 min.", "r²SCAN single point (16 atoms, 165 k-points, spin-polarised, cell with vacuum): 15 min on 32 vCPUs (AMD EPYC).", "r²SCAN single point, with its SCF unconverged (16 atoms, 165 k-points, spin-polarised, cell with vacuum): 13 min on 16 vCPUs (Intel Xeon).", "r²SCAN relaxation in a fixed cell, with its SCF unconverged (32 atoms, 40 k-points, spin-polarised, cell with vacuum, 1 step): 21 min on 16 vCPUs (Intel Xeon).", "Together these used 68 vCPU-hours.", "These runs were for 4 cuts of its faces together."]}}